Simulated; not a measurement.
{"material": "P6₃/mmc PtSb(10-10) on I4₁/amd YSi₂(001)", "family": "joints between two conductors", "design": {"substrate": "YSi2", "film": "PtSb", "fit": 1}, "method": "One abrupt interface between two stoichiometric slabs in vacuum, at 0 K, with the film strained to the substrate. Indices are on the axes of each space group's standard setting. Each crystal was relaxed beforehand in r²SCAN+rVV10 in VASP. The learned potential PET-MAD ranked its faces and endings, and with D3 chose the arrangement, and but for magnetic metals and some other magnets set the film's thinning and inner displacements and each slab's far face, which DFT holds as they are. r²SCAN+rVV10 in our DFT code (PAW, 480 eV, dipole correction) relaxed up to 6 Å on each side of the interface, and the same atoms of each slab alone, for up to three pairs of endings. The values are those of the pair with the highest work of separation less the cost of its two cuts, which is the potential's less what the bare slabs gain in DFT.", "check_against_measurements": {"summary": "The works were compared with published values for 30 pairs. The 6 pairs of solid elements, whose values rest on estimated surface energies, were 0.27 J/m² off (root mean square), but the 24 of a metal on a carbide, nitride or boride, mostly measured as liquid drops and then raised by 28% (the median by which the solid metals' calculated surface energies exceed their liquids' measured surface tensions), were 1.3 J/m² too high on average, and their differences hardly beat predicting none (1.15 against 1.26 J/m²). The work functions of 41 faces, nearly all of elements, were 0.31 eV off, and 0.11 eV too low on average. Works between other compounds, and the distance, are unchecked. About a fifth of the library was added after this comparison: most of its magnets, ordered alloys and semimetals, every crystal of over 24 atoms, and those with Pr, Nd or a noble gas.", "properties": {"work of separation": {"bar": "missed, with an error in a change of 1.18 J/m², against a bar of 0.45 and 1.44 for predicting no change", "least_change_taken_as_resolved": "1.45 J/m²"}, "contact potential": {"bar": "missed, with an error in a change of 0.41 eV, against a bar of 0.30 and 0.82 for predicting no change", "least_change_taken_as_resolved": "0.45 eV"}}}, "warnings": ["Nothing tests how far the two crystals would react in time, or whether this interface could be grown. Other faces, endings or oxygen contents can give very different values."], "caution": "Some of these results are doubtful; see the notes after them.", "substrate": {"formula": "YSi2", "space_group": "I4_1/amd", "lattice_lengths_A": [3.953, 3.953, 14.593], "face": "(001)", "cells_in_the_ending": 1, "outer_planes_before_relaxing": "Si, Y at 1.2 Å, Si at 2.4 Å", "on_the_relaxed_bare_face": "each element's outermost atom lies at a depth of 0.0 Å for Si and 1.1 Å for Y", "bare_work_function_eV": 4.53}, "film": {"formula": "PtSb", "space_group": "P6_3/mmc", "lattice_lengths_A": [4.16, 4.16, 5.52], "face": "(10-10)", "cells_in_the_ending": 1, "outer_planes_before_relaxing": "Sb, Pt₂ at 1.2 Å, Sb at 2.4 Å", "on_the_relaxed_bare_face": "each element's outermost atom lies at a depth of 0.0 Å for Sb and 1.2 Å for Pt", "note": "The lattice lengths are the unstrained crystal's, and the bare levels the strained film's.", "bare_work_function_eV": 4.67}, "fit": "4 cells of PtSb(10-10) on 6 of YSi₂(001), with [0001] along [1-10], in 93.7 Å² and 136 atoms; the film is strained by +1.3% and +0.8% in the plane and −1.0% along its normal", "values": {"work_of_separation_J_per_m2": 1.44, "shortest_distance_across_A": 2.38, "contact_potential_eV": 0.14}, "standard_errors": {}, "definitions": {"work_of_separation_J_per_m2": "The energy to part the interface into two relaxed slabs, with the film still strained.", "shortest_distance_across_A": "The shortest distance between an atom of the substrate and one of the film.", "contact_potential_eV": "The film's work function less the substrate's, on the bare faces that join."}, "search": ["the learned potential PET-MAD, with D3's dispersion, relaxed 32 placings, and has a work of separation of 1.54 J/m² for this one", "YSi₂ ends, before relaxing and in one cell of its face, in Si, Y at 1.2 Å, Si at 2.4 Å", "PtSb ends, before relaxing and in one cell of its face, in Sb, Pt₂ at 1.2 Å, Sb at 2.4 Å"], "other_endings": [], "bonding": "shortest distance across 2.38 Å (Pt–Si, the film's atom first); contacts within 1.17 times their covalent radii and 0.7 Å of both atoms' shortest: Pt–Si 9.6 per nm² at 2.38–2.52 Å, Sb–Si 6.4 per nm² at 2.67–2.88 Å, Sb–Y 6.4 per nm² at 3.13–3.40 Å", "structure": {"cell_A": [[3.953, 3.953, 0.0], [-11.858, 11.858, 0.0], [0.0, 0.0, 40.32]], "symbols": "Si Y Si Si Y Si Si Y Si Si Y Si Si Y Si Si Y Si Si Y Si Si Y Si Si Y Si Si Y Si Si Y Si Si Y Si Si Y Si Si Y Si Si Y Si Si Y Si Si Y Si Si Y Si Si Y Si Si Y Si Si Y Si Si Y Si Si Y Si Si Y Si Sb Pt Pt Sb Sb Pt Pt Sb Sb Pt Pt Sb Sb Pt Pt Sb Sb Pt Pt Sb Sb Pt Pt Sb Sb Pt Pt Sb Sb Pt Pt Sb Sb Pt Pt Sb Sb Pt Pt Sb Sb Pt Pt Sb Sb Pt Pt Sb Sb Pt Pt Sb Sb Pt Pt Sb Sb Pt Pt Sb Sb Pt Pt Sb", "substrate_atoms": 72, "positions_from_the_learned_potential_A": [[-5.93, 7.9, 6.51], [-7.9, 9.88, 7.6], [-5.93, 7.9, 8.8], [-5.93, 9.88, 10.04], [-3.95, 11.86, 11.24], [-5.93, 9.88, 12.35], [-7.91, 9.88, 13.61], [-5.94, 7.88, 14.76], [-7.97, 9.88, 15.93], [-3.99, 11.8, 17.11], [-6.0, 9.94, 18.11], [-7.69, 7.96, 19.44], [-5.93, 11.85, 6.51], [-7.9, 13.83, 7.6], [-5.93, 11.85, 8.8], [-9.88, 9.88, 10.04], [-7.91, 11.86, 11.24], [-9.88, 9.88, 12.35], [-7.91, 13.83, 13.61], [-5.94, 11.84, 14.74], [-7.84, 13.82, 15.93], [-7.96, 11.83, 17.21], [-5.99, 13.75, 18.38], [-8.18, 11.66, 19.65], [-1.97, 3.95, 6.51], [-3.95, 5.93, 7.6], [-1.97, 3.95, 8.8], [-1.97, 5.93, 10.04], [-0.0, 7.9, 11.24], [-1.98, 5.93, 12.35], [-3.95, 5.93, 13.61], [-2.0, 3.97, 14.76], [-3.94, 5.93, 15.97], [-3.94, 3.95, 17.28], [-1.96, 5.97, 18.31], [-3.58, 4.43, 20.01], [-1.97, 7.9, 6.51], [-3.95, 9.88, 7.6], [-1.97, 7.9, 8.8], [-5.93, 5.93, 10.04], [-3.95, 7.9, 11.24], [-5.93, 5.93, 12.35], [-3.95, 9.88, 13.61], [-1.96, 7.89, 14.74], [-3.95, 9.76, 15.93], [-4.02, 7.85, 17.38], [-2.0, 9.78, 18.22], [-5.3, 7.89, 20.02], [-9.88, 11.85, 6.51], [0.0, 1.97, 7.6], [-9.88, 11.85, 8.8], [-9.88, 13.83, 10.04], [-7.91, 15.81, 11.24], [1.98, 1.98, 12.35], [0.0, 1.98, 13.61], [-9.87, 11.88, 14.74], [-0.02, 2.09, 15.94], [0.02, 0.05, 17.11], [-9.79, 13.83, 18.08], [0.14, 0.26, 19.45], [1.98, 3.95, 6.51], [0.0, 5.93, 7.6], [1.98, 3.95, 8.8], [-1.97, 1.97, 10.04], [-0.0, 3.95, 11.24], [-1.98, 1.98, 12.35], [0.0, 5.93, 13.61], [1.98, 3.97, 14.75], [-0.01, 5.92, 15.95], [0.0, 3.98, 17.4], [-2.01, 2.02, 18.23], [0.09, 2.68, 20.0], [-9.16, 10.68, 33.81], [-7.67, 15.13, 32.62], [-9.67, 13.14, 32.62], [1.71, 3.76, 31.62], [-10.64, 12.16, 30.31], [2.69, 4.75, 29.18], [0.73, 2.78, 29.18], [-8.67, 14.14, 28.02], [-9.16, 10.68, 26.8], [-7.69, 15.13, 25.59], [-9.68, 13.15, 25.67], [1.72, 3.78, 24.58], [-10.73, 12.2, 23.2], [-6.21, 13.61, 22.19], [-8.26, 11.6, 22.19], [-8.61, 14.08, 21.02], [-0.27, 1.78, 33.81], [1.22, 6.24, 32.62], [-0.77, 4.24, 32.62], [-1.26, 6.73, 31.62], [-1.75, 3.27, 30.31], [-0.27, 7.71, 29.18], [-2.24, 5.74, 29.18], [0.23, 5.25, 28.02], [-0.27, 1.79, 26.8], [1.25, 6.24, 25.62], [-0.77, 4.28, 25.67], [-1.28, 6.7, 24.51], [-1.67, 3.32, 23.22], [-1.03, 1.19, 21.48], [0.96, 3.11, 22.19], [0.26, 5.47, 20.82], [-3.23, 4.75, 33.81], [-1.75, 9.2, 32.62], [-3.74, 7.21, 32.62], [-4.22, 9.69, 31.62], [-4.71, 6.23, 30.31], [-3.24, 10.68, 29.18], [-5.2, 8.71, 29.18], [-2.74, 8.21, 28.02], [-3.23, 4.75, 26.8], [-1.75, 9.22, 25.63], [-3.71, 7.22, 25.66], [-4.2, 9.7, 24.55], [-4.65, 6.29, 23.23], [-0.27, 7.72, 22.28], [-2.29, 5.67, 21.72], [-2.53, 8.19, 20.83], [-6.2, 7.71, 33.81], [-4.71, 12.17, 32.62], [-6.7, 10.17, 32.62], [-7.19, 12.66, 31.62], [-7.68, 9.2, 30.31], [-6.2, 13.64, 29.18], [-8.17, 11.67, 29.18], [-5.7, 11.18, 28.02], [-6.19, 7.72, 26.8], [-4.71, 12.15, 25.59], [-6.69, 10.17, 25.67], [-7.22, 12.62, 24.5], [-7.64, 9.12, 23.21], [-6.81, 6.86, 21.55], [-4.94, 8.91, 22.17], [-5.78, 11.24, 21.01]], "relaxed_positions_A": [[-5.93, 7.9, 6.51], [-7.9, 9.88, 7.6], [-5.93, 7.9, 8.8], [-5.93, 9.88, 10.04], [-3.95, 11.86, 11.24], [-5.93, 9.88, 12.35], [-7.91, 9.88, 13.61], [-5.94, 7.88, 14.75], [-7.99, 9.86, 15.94], [-3.98, 11.79, 17.14], [-6.02, 9.91, 18.05], [-7.68, 7.99, 19.48], [-5.93, 11.85, 6.51], [-7.9, 13.83, 7.6], [-5.93, 11.85, 8.8], [-9.88, 9.88, 10.04], [-7.91, 11.86, 11.24], [-9.88, 9.88, 12.35], [-7.91, 13.83, 13.61], [-5.96, 11.83, 14.75], [-7.84, 13.82, 15.95], [-7.97, 11.83, 17.23], [-6.02, 13.75, 18.38], [-8.23, 11.62, 19.7], [-1.97, 3.95, 6.51], [-3.95, 5.93, 7.6], [-1.97, 3.95, 8.8], [-1.97, 5.93, 10.04], [0.0, 7.9, 11.24], [-1.98, 5.93, 12.35], [-3.95, 5.93, 13.61], [-1.99, 3.97, 14.77], [-3.93, 5.95, 15.99], [-3.95, 3.96, 17.3], [-1.96, 5.94, 18.33], [-3.55, 4.42, 20.1], [-1.97, 7.9, 6.51], [-3.95, 9.88, 7.6], [-1.97, 7.9, 8.8], [-5.93, 5.93, 10.04], [-3.95, 7.9, 11.24], [-5.93, 5.93, 12.35], [-3.95, 9.88, 13.61], [-1.96, 7.89, 14.75], [-3.95, 9.73, 15.95], [-4.02, 7.84, 17.47], [-2.0, 9.79, 18.19], [-5.26, 7.97, 20.01], [-9.88, 11.85, 6.51], [0.0, 1.97, 7.6], [-9.88, 11.85, 8.8], [-9.88, 13.83, 10.04], [-7.91, 15.81, 11.24], [1.98, 1.98, 12.35], [0.0, 1.98, 13.61], [-9.87, 11.88, 14.76], [-0.01, 2.08, 15.95], [-0.02, 0.04, 17.15], [-9.81, 13.81, 18.07], [0.14, 0.28, 19.51], [1.98, 3.95, 6.51], [0.0, 5.93, 7.6], [1.98, 3.95, 8.8], [-1.97, 1.97, 10.04], [0.0, 3.95, 11.24], [-1.98, 1.98, 12.35], [0.0, 5.93, 13.61], [1.99, 3.98, 14.76], [-0.02, 5.92, 15.96], [-0.0, 3.97, 17.43], [-2.02, 2.01, 18.2], [0.1, 2.74, 20.0], [-9.16, 10.66, 33.84], [-7.67, 15.12, 32.65], [-9.67, 13.12, 32.65], [1.71, 3.75, 31.65], [-10.64, 12.14, 30.34], [2.69, 4.73, 29.21], [0.73, 2.76, 29.21], [-8.66, 14.12, 28.05], [-9.16, 10.67, 26.83], [-7.67, 15.11, 25.61], [-9.69, 13.16, 25.68], [1.74, 3.79, 24.59], [-10.74, 12.2, 23.22], [-6.22, 13.57, 22.21], [-8.28, 11.55, 22.22], [-8.58, 14.04, 21.02], [-0.27, 1.77, 33.84], [1.22, 6.22, 32.65], [-0.77, 4.23, 32.65], [-1.26, 6.71, 31.65], [-1.75, 3.25, 30.34], [-0.27, 7.7, 29.21], [-2.24, 5.73, 29.21], [0.23, 5.23, 28.05], [-0.26, 1.77, 26.83], [1.24, 6.24, 25.61], [-0.75, 4.26, 25.69], [-1.31, 6.65, 24.51], [-1.64, 3.33, 23.25], [-1.04, 1.26, 21.48], [0.99, 3.16, 22.19], [0.26, 5.49, 20.83], [-3.23, 4.73, 33.84], [-1.74, 9.19, 32.65], [-3.74, 7.19, 32.65], [-4.22, 9.67, 31.65], [-4.71, 6.22, 30.34], [-3.24, 10.66, 29.21], [-5.2, 8.69, 29.21], [-2.74, 8.2, 28.05], [-3.23, 4.74, 26.83], [-1.73, 9.2, 25.62], [-3.71, 7.22, 25.69], [-4.17, 9.71, 24.57], [-4.64, 6.3, 23.27], [-0.24, 7.74, 22.37], [-2.25, 5.69, 21.76], [-2.54, 8.18, 20.83], [-6.2, 7.7, 33.84], [-4.71, 12.15, 32.65], [-6.7, 10.16, 32.65], [-7.18, 12.64, 31.65], [-7.68, 9.18, 30.34], [-6.2, 13.63, 29.21], [-8.17, 11.66, 29.21], [-5.7, 11.16, 28.05], [-6.19, 7.7, 26.83], [-4.71, 12.14, 25.61], [-6.68, 10.15, 25.69], [-7.23, 12.6, 24.53], [-7.62, 9.08, 23.23], [-6.73, 6.84, 21.51], [-4.91, 8.93, 22.21], [-5.81, 11.22, 21.0]], "largest_force_eV_per_A": 0.038}, "notes_on_the_results": {"warnings": ["The joined cell has rearranged, moving an atom of Si in YSi₂ by 1.4 Å, and another search could end elsewhere."]}, "run_times": ["structure search with the learned potential PET-MAD and D3 (136 atoms): 344 s on 16 vCPUs (AMD EPYC).", "r²SCAN+rVV10 relaxation of a slab in our DFT code, 3 runs (64 to 136 atoms): 65 to 669 s each on 16 vCPUs (AMD EPYC, Intel Xeon).", "r²SCAN+rVV10 single point of a slab in our DFT code, 3 runs (64 to 136 atoms): 32 to 203 s each on 16 vCPUs (AMD EPYC)."]}